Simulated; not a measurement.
{"formula": "BaTlBi", "space_group": "P3m1", "property": "Bader charges", "method": {"name": "r²SCAN+rVV10, with Bader's analysis of the density", "program": "our DFT code", "known_error": "In our tests on over 100 crystals, our DFT code's and VASP's mean charges of an element differed by 0.01 e in the median, and by about 0.3 e at most, in perchlorates, where our DFT code's match a calculation with all the electrons."}, "notes": ["A Bader charge is not an oxidation state: in a salt it's usually smaller, and in an alloy it also counts how the atoms share the space.", "Our own script averages the atoms' charges, and gives any maximum of the density on a bond between two like atoms of a non-metal or metalloid to those atoms.", "The values leave out spin–orbit coupling.", "The remaining notes are on the crystal's structure and ground state.", "The ground state's two gaps alone don't show whether spin–orbit coupling has inverted the bands.", "Without spin–orbit coupling, the gap in r²SCAN+rVV10 of a compound of Pb, Bi or Po can be far wider than the real one, as it is in PbTe and Bi₂Te₃.", "With spin–orbit coupling a gap in r²SCAN+rVV10 is usually too narrow, unless the bands are inverted, so it needn't be nearer the real one than the gap without."], "structure": {"cell": {"a": 5.002, "c": 5.181}, "sites": [["Ba", "1a", 0, 0, 0], ["Tl", "1b", "1/3", "2/3", 0.3619], ["Bi", "1c", "2/3", "1/3", 0.6076]], "relaxed_in": "r²SCAN+rVV10", "starting_structure": "a calculated one from the Open Quantum Materials Database"}, "values": {"mean_charges_e": {"Ba": 1.26, "Tl": -0.28, "Bi": -0.98}, "mean_basin_volumes_Å3": {"Ba": 30.1, "Tl": 35.4, "Bi": 46.7}}, "ground_state": {"method": "r²SCAN+rVV10", "program": "our DFT code", "energy_above_hull_meV_per_atom": 0, "magnetic_order": "none"}, "run_times": {"this_property": ["Our DFT code, r²SCAN+rVV10 single point with Bader charges (3 atoms, 448 k-points): 20 s on 4 vCPUs (Intel Xeon)."]}}